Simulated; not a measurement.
{"formula": "Sr5AuZn4", "space_group": "P4/mmm", "property": "Bader charges", "method": {"name": "r²SCAN, with Bader's analysis of the density", "program": "our DFT code", "known_error": "In our tests on over 100 crystals, our DFT code's and VASP's mean charges of an element differed by 0.01 e in the median, and by about 0.3 e at most, in perchlorates, where our DFT code's match a calculation with all the electrons."}, "notes": ["Sites are numbered by element in the order of the structure's list, and are given only where an element's atoms differ by 0.05 e or more.", "A Bader charge is not an oxidation state: in a salt it's usually smaller, and in an alloy it also counts how the atoms share the space.", "Our own script averages the atoms' charges, and gives any maximum of the density on a bond between two like atoms of a non-metal or metalloid to those atoms.", "Electrons between the atoms, as in an electride, count as an atom's unless the density has a maximum there.", "The values leave out spin–orbit coupling."], "structure": {"cell": {"a": 3.865, "c": 19.359}, "sites": [["Sr", "1a", 0, 0, 0], ["Sr", "2g", 0, 0, 0.201], ["Sr", "2g", 0, 0, 0.4033], ["Au", "1d", 0.5, 0.5, 0.5], ["Zn", "2h", 0.5, 0.5, 0.101], ["Zn", "2h", 0.5, 0.5, 0.3]], "relaxed_in": "r²SCAN", "starting_structure": "a calculated one from the Alexandria database"}, "values": {"mean_charges_e": {"Sr": 1.25, "Au": -1.45, "Zn": -1.2}, "charges_of_unlike_sites_e": {"Sr1": 1.23, "Sr2": 1.23, "Sr3": 1.3}, "mean_basin_volumes_Å3": {"Sr": 21.5, "Au": 37.7, "Zn": 36.0}}, "ground_state": {"method": "r²SCAN", "program": "our DFT code", "energy_above_hull_meV_per_atom": 51, "magnetic_order": "none"}, "run_times": {"this_property": ["Our DFT code, r²SCAN single point with Bader charges (10 atoms, 324 k-points): 22 s on 4 vCPUs (AMD EPYC)."]}}